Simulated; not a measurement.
{"formula": "Na3AlF6", "space_group": "Immm", "property": "elastic stiffness", "method": {"name": "r²SCAN, from the stresses under small strains with the atoms relaxed, at 0 K", "program": "dft", "known_error": "In our tests of r²SCAN on semiconductors and insulators without moments, the bulk modulus was typically 6% from the measured one (167 crystals), and the shear modulus 4%, mostly too high (57)."}, "notes": ["The remaining notes are on the crystal's structure and ground state.", "A real form can lie above another if it is made at high pressure or temperature. DFT can also misrank two forms, as r²SCAN puts rutile above anatase, and hcp Co above bcc.", "The gap of a halide in r²SCAN is typically 25 to 35% too narrow, by our tests."], "caution": "Some of these results are doubtful; see the notes after them.", "structure": {"cell": {"a": 5.445, "b": 5.711, "c": 7.905}, "sites": [["Na", "2a", 0, 0, 0], ["Na", "4j", 0.5, 0, 0.281], ["Al", "2c", 0.5, 0.5, 0], ["F", "4i", 0, 0, 0.2726], ["F", "8n", 0.2633, 0.281, 0]], "relaxed_in": "r²SCAN", "starting_structure": "a calculated one from the Materials Project"}, "values": {"bulk_modulus_GPa": null, "shear_modulus_GPa": null, "young_modulus_GPa": null, "poisson_ratio": null, "elastically_stable": null, "elastic_constants_GPa": null, "density_g_per_cm3": 2.84}, "measured": ["Measured on Na3AlF6 (cryolite, P21/c): density 3 g/cm³ (specific gravity).", "Measured on Na3AlF6 (monoclinic, P21/c): density 2.9 g/cm³ (293 K).", "Measured on Na3AlF6 (cryolite, P21/c): density 2900 kg/m³ (298 K)."], "ground_state": {"method": "r²SCAN", "program": "dft", "energy_above_hull_meV_per_atom": 68, "magnetic_order": "none"}, "notes_on_the_results": {"notes": ["A strain of about 1% moves atoms by up to 0.68 Å, and that cell ends about 43 meV per atom below the relaxed crystal. So the crystal is unstable, or only a small barrier keeps it from a lower structure, and there are no reliable elastic constants. Atoms of the site F1, counting that element's sites in the structure's order, move furthest, one of them roughly along b, under the strain ε₁ = +1%, ε₄ = +1.5% (x along a and y in the plane of a and b).", "A linear fit to the stresses all the same gives, in GPa, C₁₁ = 91.3, C₁₂ = 32.6, C₁₃ = 23.2, C₂₂ = 86.1, C₂₃ = 20.5, C₃₃ = 135, C₄₄ = 76.8, C₅₅ = 64.0, C₆₆ = −2.4 (atoms relaxed under strains of about 1%, x along a and y in the plane of a and b). By those the crystal would be mechanically unstable, but such a fit can't show that it is. These numbers may be far off, and don't count as results.", "That fit includes the lower structure's stress, so its numbers aren't this crystal's.", "The remaining notes are on the crystal's structure and ground state.", "The crystal lies 68 meV per atom above another structure of this formula, a measured one (COD 9012281) in space group P2_1/c."]}, "run_times": {"this_property": ["r²SCAN relaxation in a fixed cell for the elastic constants, 6 runs (10 atoms, 144 k-points): from 10 s (8 steps) to 19 s (9 steps) on 16 vCPUs (AMD EPYC), summing to 84 s."]}}